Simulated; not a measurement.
{"formula": "SrMgRhSn2", "space_group": "P4/nmm", "property": "relaxed structure and formation energy", "method": {"name": "r²SCAN", "program": "dft", "known_error": "On alloys and other crystals with few anions or none in our tests, it missed measured formation enthalpies by 0.05 eV per atom and volumes by 1.5% on average. Its competing phases and elements may have used any of our builds. Put on one zero, their energies agreed within 0.13 meV per atom in nine of ten, but about one magnetic run in fifty ended in another state."}, "notes": ["A learned potential took the relaxation's first steps, and DFT finished it. No distortion of lower symmetry was looked for, except any that an order of spins or orbitals brings, so the crystal may be unstable against one.", "The values with spin–orbit coupling rest on a further run, with no atom moved. All the others leave it out.", "The hull is built from a list of measured and predicted phases of these elements, in the same method. Most of those were relaxed by a learned potential and then loosely by DFT, which in a few left the potential's cell as it was.", "In our tests the cohesive energies of 22 transition metals missed by 0.4 eV per atom on average, and a compound carries its elements' errors in proportion.", "The states at the Fermi level are averaged over about 0.1 eV.", "A label such as Sn1 counts that element's sites, in the structure's order.", "The formation energy is relative to fcc Sr (ferromagnetic in r²SCAN, unlike the real metal; the moments lower that metal by about 8 meV per Sr atom), hcp Mg, fcc Rh and grey Sn.", "Our list of phases has no other structure of this formula, so none was compared.", "r²SCAN puts grey tin, the reference for Sn, about 0.1 eV per atom too far below white tin, the metal (against the real difference in Mehl et al., arXiv:2010.07168). So a metal's formation energy can be about 0.1 eV too high for each Sn atom, as our fit to measured intermetallics also finds, with a wide scatter. That changes its energy above the hull only where elemental Sn is a competing phase."], "values": {"formation_energy_eV_per_atom": -0.616, "energy_above_hull_meV_per_atom": 33, "cohesive_energy_eV_per_atom": 3.71, "band_gap_eV": 0.0, "states_at_fermi_level_per_eV_per_atom": 0.43, "unenhanced_sommerfeld_coefficient_mJ_per_K2_per_mol_of_atoms": 1.0, "density_g_per_cm3": 6.04, "volume_Å3_per_atom": 24.87, "magnetic_order": "none", "formation_energy_with_spin_orbit_eV_per_atom": -0.615, "band_gap_with_spin_orbit_eV": 0.0, "states_at_fermi_level_with_spin_orbit_per_eV_per_atom": 0.43, "dimensions_of_bonding": 3, "is_polar": false, "nearest_neighbours_Å": {"Rh–Sn": 2.62, "Mg–Sn": 2.96, "Sr–Sn": 3.52}, "neighbours": {"Sr": "8 Sn (4 at 3.52 and 4 at 3.55 Å), 4 Rh at 3.59 Å and 4 Mg at 3.82 Å", "Mg": "4 Sn at 2.96 Å, 4 Mg at 3.30 Å and 4 Sr at 3.82 Å", "Rh": "5 Sn (1 at 2.62 and 4 at 2.66 Å) and 4 Sr at 3.59 Å", "Sn1": "4 Rh at 2.66 Å, 4 Sn at 3.30 Å and 4 Sr at 3.55 Å", "Sn2": "1 Rh at 2.62 Å, 4 Mg at 2.96 Å and 4 Sr at 3.52 Å"}, "lowest_mixture_of_other_formulas": [{"formula": "MgRh2Sn", "space_group": "Fm-3m", "share_of_atoms": 0.4, "formation_energy_eV_per_atom": -0.668, "structure_is_from": "the Materials Project"}, {"formula": "SrSn2", "space_group": "P6_3mc", "share_of_atoms": 0.3, "formation_energy_eV_per_atom": -0.604, "structure_is_by_analogy": true}, {"formula": "SrMgSn", "space_group": "Pnma", "share_of_atoms": 0.3, "formation_energy_eV_per_atom": -0.667, "structure_is_from": "the Materials Project"}], "energy_above_that_mixture_meV_per_atom": 33}, "structure": {"origin_choice": 2, "cell": {"a": 4.669, "c": 11.409}, "sites": [["Sr", "2c", 0.25, 0.25, 0.2653], ["Mg", "2a", 0.75, 0.25, 0], ["Rh", "2c", 0.25, 0.25, 0.6114], ["Sn", "2b", 0.75, 0.25, 0.5], ["Sn", "2c", 0.25, 0.25, 0.8408]], "relaxed_in": "r²SCAN", "before_relaxation": {"source": "a calculated one from the Open Quantum Materials Database", "space_group": "P4/nmm", "origin_choice": 2, "cell": {"a": 4.684, "c": 11.465}, "sites": [["Sr", "2c", 0.25, 0.25, 0.2642], ["Mg", "2a", 0.75, 0.25, 0], ["Rh", "2c", 0.25, 0.25, 0.6127], ["Sn", "2b", 0.75, 0.25, 0.5], ["Sn", "2c", 0.25, 0.25, 0.8419]]}}, "notes_on_the_results": {"notes": ["No lower state came from starting with parallel or opposed spins."]}, "run_times": {"relaxation_and_ground_state": ["The learned potential PET-MAD, first guess at the structure, which DFT may not use (10 atoms): 11 s on 4 vCPUs (AMD EPYC).", "r²SCAN single point, 8 runs: from 9 s (10 atoms, 128 k-points, light settings) to 32 s (20 atoms, 64 k-points, spin-polarised, light settings) on 4 vCPUs (AMD EPYC), summing to 2.5 min.", "r²SCAN single point, 2 runs (20 atoms, 64 k-points, spin-polarised, light settings): 12 to 27 s each on 16 vCPUs (AMD EPYC).", "r²SCAN relaxation (10 atoms, 144 k-points, 5 steps): 27 s on 4 vCPUs (AMD EPYC).", "r²SCAN relaxation (10 atoms, 384 k-points, 5 steps): 13 s on 16 vCPUs (AMD EPYC).", "r²SCAN single point with band energies (10 atoms, 196 k-points, bands at 101 k-points): 12 s on 16 vCPUs (AMD EPYC).", "r²SCAN single point with density of states (10 atoms, 72 k-points, 576-point k-mesh for the density of states): 17 s on 4 vCPUs (AMD EPYC).", "r²SCAN+SOC single point with density of states (10 atoms, 72 k-points, 576-point k-mesh for the density of states): 20 s on 16 vCPUs (AMD EPYC).", "Together these used 36 vCPU-minutes."]}}